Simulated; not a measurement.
{"formula": "Na2CuRhO4", "space_group": "P2/m", "property": "magnetic ground state among collinear orders", "method": {"name": "r²SCAN", "program": "dft", "known_error": "On oxides and halides that come out as metals without a U in our tests, it told rightly whether a magnet has a net moment or is an antiferromagnet in 25 of 44, and gave moments to 32 of 38 that have no magnetic order. Its competing phases and elements may have used any of our builds. Put on one zero, their energies agreed within 0.13 meV per atom in nine of ten, but about one magnetic run in fifty ended in another state."}, "notes": ["The moments are spins alone, and a site's is that within a sphere whose radius is about 0.4 of its atom's shortest bond.", "A label such as O1 counts that element's sites, in the structure's order.", "Without a U, r²SCAN can turn an insulating oxide or halide with moments into a metal.", "r²SCAN can give a metal moments that are too large, or that the real one lacks, and can choose the wrong order."], "caution": "Some of these results are doubtful; see the notes after them.", "structure": {"cell": {"a": 5.468, "b": 3.05, "c": 5.282, "beta": 108.84}, "sites": [["Na", "1a", 0, 0, 0], ["Na", "1f", 0, 0.5, 0.5], ["Cu", "1e", 0.5, 0.5, 0], ["Rh", "1g", 0.5, 0, 0.5], ["O", "2m", 0.2994, 0, 0.767], ["O", "2n", 0.2994, 0.5, 0.2665]], "relaxed_in": "r²SCAN", "starting_structure": "a calculated one, made by putting other elements into a structure from the Materials Project or the Crystallography Open Database and relaxing it with the learned potential PET-OMat"}, "values": {"magnetic_order": "ferromagnetic", "kind_of_order_is_decided_in_this_method": false, "net_moment_μB_per_formula_unit": 2.0, "magnetisation_T": 0.28, "site_moments_μB": {"Cu": 0.91, "Rh": 0.17, "O1": 0.28, "O2": 0.15}, "spin_polarisation_at_fermi_level_percent": -100, "whole_band_gap_of_the_insulating_spin_eV": 1.96, "list_of_orders": [{"order": "parallel spins", "energy_meV_per_magnetic_atom": 0}, {"order": "spins opposed in none of the Cu–Cu pairs at 3.05 Å, none at 5.28 Å and all at 5.47 Å", "energy_meV_per_magnetic_atom": 0.8}, {"order": "spins opposed in none of the Cu–Cu pairs at 3.05 Å, all at 5.28 Å and all at 5.47 Å", "energy_meV_per_magnetic_atom": 8.8}, {"order": "spins opposed in none of the Cu–Cu pairs at 3.05 Å, all at 5.28 Å and none at 5.47 Å", "energy_meV_per_magnetic_atom": 9.0}, {"order": "spins opposed in all of the Cu–Cu pairs at 3.05 Å, none at 5.28 Å and none at 5.47 Å", "energy_meV_per_magnetic_atom": 43}]}, "ground_state": {"method": "r²SCAN", "program": "dft", "energy_above_hull_meV_per_atom": 0}, "notes_on_the_results": {"notes": ["By their coarse meshes of k-points, the list's energies can be several meV off.", "The polarisation is averaged over about 0.1 eV, and is negative since it favours the minority spin.", "The magnetic order is undecided, since the lowest states are too close to rank with confidence. One of them has opposed spins and no net moment, and the values are for another.", "This is the lowest state found from 17 collinear starts. The list's distances and energies, per Cu, are from rougher runs with fewer k-points, on the structure relaxed from parallel spins. With the full k-points, and relaxed only where that promised a gain, the best other state lies 0.1 meV per Cu higher. The list leaves out further states, from +22 up.", "It is a half-metal, with its gap in the majority spin."]}}